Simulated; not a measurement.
{"formula": "RhPtZn2", "space_group": "P4/mmm", "property": "relaxed structure and formation energy", "method": {"name": "r²SCAN", "program": "our DFT code", "known_error": "On alloys and other crystals with few anions or none in our tests, it missed measured formation enthalpies by 0.05 eV per atom and volumes by 1.5% on average. Its competing phases and elements may have used any of our builds. Put on one zero, their energies agreed within 0.13 meV per atom in nine of ten, but about one magnetic run in fifty ended in another state."}, "notes": ["A learned potential took the relaxation's first steps, and DFT finished it. No distortion of lower symmetry was looked for, except any that an order of spins or orbitals brings, so the crystal may be unstable against one.", "The values with spin–orbit coupling rest on a further run, with no atom moved. All the others leave it out. In our tests on six compounds, our DFT code and VASP differed by 0.01 eV per atom on average in the coupling's effect on the formation energy.", "The hull is built from a list of measured and predicted phases of these elements, in the same method. Most of those were relaxed by a learned potential and then loosely by DFT, which in a few left the potential's cell as it was.", "In our tests the cohesive energies of 22 transition metals missed by 0.4 eV per atom on average, and a compound carries its elements' errors in proportion.", "The states at the Fermi level are averaged over about 0.1 eV.", "The formation energy is relative to fcc Rh, fcc Pt and hcp Zn."], "values": {"formation_energy_eV_per_atom": -0.562, "energy_above_hull_meV_per_atom": 18, "cohesive_energy_eV_per_atom": 4.08, "band_gap_eV": 0.0, "states_at_fermi_level_per_eV_per_atom": 0.25, "unenhanced_sommerfeld_coefficient_mJ_per_K2_per_mol_of_atoms": 0.6, "density_g_per_cm3": 13.04, "volume_Å3_per_atom": 13.65, "magnetic_order": "none", "formation_energy_with_spin_orbit_eV_per_atom": -0.545, "band_gap_with_spin_orbit_eV": 0.0, "states_at_fermi_level_with_spin_orbit_per_eV_per_atom": 0.26, "dimensions_of_bonding": 3, "is_polar": false, "nearest_neighbours_Å": {"Pt–Zn": 2.61, "Rh–Zn": 2.61}, "neighbours": {"Rh": "8 Zn at 2.61 Å, 4 Pt at 2.98 Å and 2 Rh at 3.07 Å", "Pt": "8 Zn at 2.61 Å and 4 Rh at 2.98 Å", "Zn": "4 Rh at 2.61 Å, 4 Pt at 2.61 Å and 4 Zn at 2.98 Å"}, "shortest_distances_of_other_pairs_Å": {"Pt–Pt": 3.07}, "lowest_mixture_of_other_formulas": [{"formula": "Rh2PtZn3", "space_group": "P-3m1", "share_of_atoms": 0.75, "formation_energy_eV_per_atom": -0.536, "structure_is_from": "Alexandria"}, {"formula": "PtZn", "space_group": "P4/mmm", "share_of_atoms": 0.25, "formation_energy_eV_per_atom": -0.632, "structure_is_from": "the Materials Project"}], "energy_above_that_mixture_meV_per_atom": -2}, "structure": {"cell": {"a": 4.216, "c": 3.073}, "sites": [["Rh", "1a", 0, 0, 0], ["Pt", "1c", 0.5, 0.5, 0], ["Zn", "2e", 0, 0.5, 0.5]], "relaxed_in": "r²SCAN", "before_relaxation": {"source": "a calculated one from the Open Quantum Materials Database", "space_group": "P4/mmm", "cell": {"a": 4.245, "c": 3.134}, "sites": [["Rh", "1a", 0, 0, 0], ["Pt", "1c", 0.5, 0.5, 0], ["Zn", "2e", 0, 0.5, 0.5]]}}, "notes_on_the_results": {"notes": ["The crystal lies 18 meV per atom above another structure of this formula, one from the Materials Project in space group Fm-3m. That structure has a formation energy of −0.580 eV per atom and 13.6 Å³ per atom, and is listed with 4 atoms in its primitive cell. On its own mesh of k-points, that structure's gap is zero in r²SCAN.", "No lower state came from starting with parallel spins."]}, "run_times": {"relaxation_and_ground_state": ["The learned potential PET-MAD, first guess at the structure, which DFT may not use (4 atoms): 10 s on 4 vCPUs (AMD EPYC).", "Our DFT code, r²SCAN single point, 4 runs (4 atoms): from 5 s (588 k-points, light settings) to 9 s (588 k-points, spin-polarised, light settings) on 4 vCPUs (Intel Xeon), summing to 29 s.", "Our DFT code, r²SCAN relaxation (4 atoms, 686 k-points, 4 steps): 10 s on 4 vCPUs (Intel Xeon).", "Our DFT code, r²SCAN relaxation (4 atoms, 3,630 k-points, 5 steps): 13 s on 16 vCPUs (Intel Xeon).", "Our DFT code, r²SCAN single point with band energies (4 atoms, 784 k-points, bands at 354 k-points): 14 s on 4 vCPUs (Intel Xeon).", "Our DFT code, r²SCAN single point with density of states (4 atoms, 2,662 k-points): 42 s on 4 vCPUs (Intel Xeon).", "Our DFT code, r²SCAN+SOC single point with density of states (4 atoms, 2,662 k-points): 20 s on 16 vCPUs (Intel Xeon).", "Together these used 16 vCPU-minutes."]}}